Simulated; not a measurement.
{"formula": "Hf2TiS6", "space_group": "C2/m", "property": "point defect", "of": {"defect": "Hf on Ti's site"}, "method": {"name": "r²SCAN+rVV10 supercell at one k-point, searched from several starting structures in PBEsol, corrected for its size, and set against HSE06's band edges", "program": "VASP 6.6.1, with our DFT code for the band edges and the permittivity, and pydefect 0.10.1 for the correction"}, "notes": ["Charges from +2 to −2 were calculated, in a supercell of 54 atoms whose images lie 10.7 Å apart. There, at one mean-value k-point, away from Γ, VASP relaxed 16 defect structures with PBEsol, and then, with r²SCAN+rVV10, the best at each charge that the defect held. A relaxation stops, often at its first step in the second functional, once it is predicted to gain under 4 meV more in the first or 8 meV in the second, and that gain is counted. One that runs out of steps may have up to 50 meV left. The size correction (after Kumagai and Oba) uses a static permittivity of 6 to over 200 by axis.", "Where Hf has a partly filled d or f shell, its levels are less sure, since r²SCAN misplaces such a shell.", "An electron that might trap itself beside it wasn't sought. Only the nearest neighbours are listed, so longer bonds may be left out."], "caution": "Some of these results are doubtful; see the notes after them.", "values": {"host_band_gap_eV": 1.31, "stable_charges": [0], "transition_levels": [], "formation_energy_with_fermi_level_at_valence_band_top_eV": {"0": -0.14}, "formation_energy_with_fermi_level_in_mid_gap_eV": -0.14, "growth_for_these_energies": {"favours_the_defect": "most", "chemical_potentials_from_elements_at_0_K_eV": {"Hf": -3.93, "Ti": -3.06}, "in_equilibrium_with": ["the phases into which the crystal would decompose, in its place", "solid HfS₂ from the Materials Project", "solid TiS₂ from the Materials Project"]}}, "structure": {"cell": {"a": 13.21, "b": 3.564, "c": 8.495, "beta": 105.65}, "sites": [["Hf", "4i", 0.3342, 0, 0.6719], ["Ti", "2a", 0, 0, 0], ["S", "4i", 0.0262, 0, 0.2949], ["S", "4i", 0.306, 0, 0.3623], ["S", "4i", 0.3689, 0, 0.9778]], "relaxed_in": "r²SCAN+rVV10", "starting_structure": "a calculated one from the Alexandria database"}, "ground_state": {"method": "r²SCAN+rVV10", "program": "our DFT code", "energy_above_hull_meV_per_atom": 14, "magnetic_order": "none"}, "notes_on_the_results": {"notes": ["Its formation energy is below zero at every Fermi level, so either the crystal takes up this defect in bulk, or a competing phase that would limit it isn't listed.", "Aligned by the mean electrostatic potential, HSE06's valence-band top lies 0.28 eV below r²SCAN+rVV10's, and its conduction-band bottom 0.31 eV above r²SCAN+rVV10's, whose gap is 0.71 eV with the supercell's settings. These values leave out spin–orbit coupling, which hardly changes the ground state's gap. Unless it is said below, a deep level stays put while those edges move, so its depth changes by that edge's shift.", "The defect is neutral at every Fermi level, with no level in the gap.", "At a charge of 0, it has 6 S at 2.52 to 2.55 Å, where Ti had 6 S at 2.45 Å.", "These energies put the crystal 14 meV per atom above its competing phases of other formulas, which is within the functional's error, so it is taken as level with them, which narrows the chemical potentials' range or fixes them.", "With the Fermi level at the valence-band top, the formation energy is 1.13 eV at a charge of +2. By these runs that charge is never stable, and in a larger cell the defect may not keep it.", "The remaining notes are on the crystal's structure and ground state.", "At its size, the gap in r²SCAN+rVV10 is typically 20 to 40% too narrow, by our tests, and can be under half the real one."], "on_the_method": {"known_error": "This sort of defect wasn't checked systematically, but donors' levels deeper than 0.1 eV were 0.4 eV from measured ones on average, and anion vacancies' 0.6 eV; formation energies were 0.5 eV off for Schottky and Frenkel pairs, nearly all in halides, and a like calculation of neutral oxygen vacancies was 0.8 eV off."}}, "run_times": {"this_property": ["Our DFT code, r²SCAN single point, 2 runs (9 atoms): 7 s (60 k-points) and 16 s (225 k-points) on 4 vCPUs (AMD EPYC).", "Our DFT code, r²SCAN single point with band energies (9 atoms, 120 k-points, bands at 206 k-points): 10 s on 16 vCPUs (AMD EPYC).", "Our DFT code, r²SCAN single point with band energies (9 atoms, 120 k-points, bands at 52 k-points): 15 s on 4 vCPUs (AMD EPYC).", "Our DFT code, HSE06 single point with band energies (9 atoms, 96 k-points, bands at 8 k-points): 60 min on 16 vCPUs (AMD EPYC).", "Our DFT code, r²SCAN single point with band energies (9 atoms, 135 k-points, bands at 4 k-points): 9 s on 4 vCPUs (AMD EPYC).", "Our DFT code, r²SCAN DFPT Γ-point phonons, permittivity and Born charges with their ground state (9 atoms, 225 k-points, further k-points of its own for the field's response): 67 s on 16 vCPUs (AMD EPYC).", "Our DFT code, r²SCAN DFPT Γ-point phonons with their ground state (9 atoms, 960 k-points): 1.7 min on 16 vCPUs (AMD EPYC).", "pydefect, finite-size charge corrections, 15 runs: 2 to 5 s each on 4 vCPUs (Intel Xeon), summing to 47 s.", "Its runs, timed or not, include those on the perfect crystal, and any on an element, but not those behind its hull of competing phases."]}}